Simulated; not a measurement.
{"material": "amorphous Zr₅₈Hf₂₃Sr₁₉ oxide", "family": "amorphous high-κ oxides", "design": {"base": "Zr", "second": "Sr", "second_percent": 19, "third": "Hf", "third_percent": 23, "fourth": null, "fourth_percent": 0, "nitrogen": 0}, "nominal_atomic_percent": {"Hf": 8.19, "O": 64.41, "Sr": 6.76, "Zr": 20.64}, "method": "One cell of this glass, which learned potentials quenched from the melt and DFT then relaxed. One cell's values scatter about the glass's. Springs kept the hot anions from pairing. So fast a quench leaves more disorder than a real glass has, and the composition may really crystallise or unmix. VASP then calculated the cells in r²SCAN+rVV10 at one k-point, without spin. A cell counts as relaxed if no force is over 0.15 eV/Å. A learned potential proposes how the ions follow a strain or a field, and directions in which it slides are pinned. That can leave one cell's modulus a fifth too high. The moduli are Voigt's averages, an upper bound. Neighbours are counted within 1.32 times the cation's usual distance to its three nearest anions, and their means are over the cations. The mean bond length averages each kind of bond's median. The formation energy is from the elements' crystals and molecules, whose runs had their own cutoff and k-meshes, with no correction. The electrons' responses are plain r²SCAN's. The spectrum is of independent electrons on a finer mesh, with the empty bands raised by HSE06's shift. Tauc's line is fitted where α is 30,000 to 200,000 per cm, and no gap is given where it ends well below the cells' lowest transitions. The index is at 633 nm, from ε∞ in a finite field, with that spectrum's dispersion.", "check_against_measurements": {"summary": "Against measurements on dense films and bulk glasses of oxides and oxynitrides, this method's mean error, and its root-mean-square error in a change, were: density 1% low and 5% (45 cases); Young's modulus 18% low and 21% (29 cases); index 1% high and 3% (34 cases); dielectric constant κ 3% low and 37% (76 cases); Tauc gap 13% low and 23% (31 cases, and 1 with no value). Over amorphous materials of all sorts, they were 1% high and 2% for 50 bond lengths, and 1% high and 13% for 53 coordination numbers. No formation energy or thermal conductivity was compared.", "properties": {"density": {"bar": "met", "least_change_taken_as_resolved": "12%"}, "Young's modulus": {"bar": "missed, with an error in a change of 21% (23% among films), against a bar of 11% and 64% for predicting no change", "least_change_taken_as_resolved": "26%"}, "refractive index": {"bar": "missed, with an error in a change of 4.1% among films, against a bar of 3.5% and 19% for predicting no change", "least_change_taken_as_resolved": "7%"}, "dielectric constant κ": {"bar": "missed, with an error in a change of 37% (45% among films), against a bar of 15% and 90% for predicting no change", "least_change_taken_as_resolved": "57%"}, "Tauc gap": {"bar": "missed, with an error in a change of 23%, against a bar of 9% and 39% for predicting no change", "least_change_taken_as_resolved": "26%"}, "mean bond length": {"bar": "missed, with an error in a change of 2.7% among films, against a bar of 2% and 22% for predicting no change", "least_change_taken_as_resolved": "4%"}, "mean coordination number": {"bar": "missed, with an error in a change of 13% (15% among films), against a bar of 10% and 69% for predicting no change", "least_change_taken_as_resolved": "17%"}}}, "known_limit": "In the comparison with measurements, five of nine films with much La or Zr had a calculated κ of 1.6 to 1.8 times the measured one, though two of LaLuO₃ had a third too little. So a rise in κ that comes from adding either may not be real.", "atoms_in_the_cell": {"Hf": 8, "O": 65, "Sr": 7, "Zr": 21}, "density_g_per_cm3": 6.18, "youngs_modulus_gpa": 105.828, "mean_coordination": 6.528, "mean_bond_length_angstrom": 2.209, "formation_energy_ev_per_atom": -3.622, "bulk_modulus_gpa": 103.117, "shear_modulus_gpa": 39.816, "failures": [], "structure_from_the_learned_potential": {"cubic_cell_side_angstrom": 11.045, "positions_angstrom": {"Hf": [[5.298, 2.752, 0.398], [2.35, 10.761, 4.911], [5.88, 6.634, 6.016], [8.695, 0.838, 0.631], [4.365, 8.402, 3.654], [8.516, 4.195, 5.267], [1.247, 5.57, 8.398], [10.603, 3.071, 3.046]], "O": [[10.811, 7.726, 1.356], [0.176, 4.752, 1.88], [3.137, 6.068, 8.658], [7.805, 6.704, 2.026], [8.065, 10.649, 10.098], [7.345, 5.072, 9.344], [7.09, 9.755, 7.675], [3.848, 9.404, 5.534], [3.03, 1.749, 1.052], [1.498, 7.069, 6.611], [1.443, 3.514, 3.918], [9.467, 2.442, 10.473], [5.447, 9.768, 9.859], [4.56, 1.202, 10.19], [0.262, 2.403, 1.159], [1.079, 6.049, 10.541], [9.222, 4.541, 3.37], [1.235, 4.282, 6.822], [5.293, 2.278, 2.378], [0.724, 9.408, 4.476], [5.298, 0.463, 7.198], [9.756, 9.051, 6.663], [8.118, 7.556, 9.826], [7.003, 1.931, 10.805], [5.504, 6.71, 10.135], [9.535, 7.765, 3.885], [10.525, 0.382, 7.702], [6.16, 4.554, 0.739], [5.134, 5.041, 7.021], [7.18, 0.009, 1.718], [3.518, 1.392, 4.67], [9.668, 5.904, 6.245], [8.887, 1.801, 2.557], [3.238, 2.443, 7.716], [1.279, 3.64, 9.528], [10.3, 10.831, 1.161], [1.385, 0.919, 3.095], [7.105, 5.602, 4.92], [7.271, 6.997, 7.416], [7.966, 1.266, 8.161], [1.988, 8.666, 9.173], [2.918, 9.764, 3.102], [10.737, 6.994, 8.655], [1.586, 9.421, 0.797], [8.2, 3.788, 7.193], [7.671, 0.062, 4.99], [4.901, 7.924, 7.483], [9.256, 5.369, 0.387], [2.824, 7.229, 2.583], [1.578, 0.751, 9.987], [5.503, 10.707, 3.817], [4.184, 6.56, 4.631], [5.895, 3.04, 8.847], [5.369, 8.305, 2.008], [3.723, 3.92, 4.787], [1.209, 1.236, 5.852], [9.952, 4.484, 8.982], [7.046, 2.933, 4.506], [9.969, 2.717, 5.021], [6.177, 8.335, 4.875], [2.004, 10.036, 6.939], [3.368, 4.518, 2.267], [0.726, 6.606, 3.856], [10.513, 9.558, 9.517], [3.936, 3.947, 10.383]], "Sr": [[3.402, 6.215, 0.406], [7.597, 8.899, 2.925], [4.658, 10.418, 1.057], [10.101, 0.151, 5.096], [5.579, 2.737, 6.424], [5.845, 4.715, 3.15], [10.553, 2.702, 7.431]], "Zr": [[3.075, 2.467, 2.954], [2.336, 2.873, 5.93], [0.392, 7.983, 10.472], [2.521, 5.478, 3.821], [9.807, 6.242, 2.428], [6.166, 0.476, 9.053], [5.142, 4.986, 8.948], [7.984, 3.105, 9.176], [1.22, 8.474, 2.697], [2.912, 8.214, 7.364], [6.958, 1.182, 3.399], [8.963, 10.31, 8.304], [1.096, 0.496, 1.115], [8.933, 6.104, 8.217], [10.617, 7.617, 5.579], [1.013, 10.483, 8.599], [6.35, 8.236, 8.962], [5.946, 10.204, 5.789], [10.833, 4.077, 10.973], [2.853, 2.337, 9.63], [7.384, 6.13, 0.177]]}}, "structure_relaxed_by_dft": {"cubic_cell_side_angstrom": 11.032, "positions_angstrom": {"Hf": [[5.291, 2.749, 0.399], [2.344, 10.751, 4.906], [5.877, 6.63, 6.009], [8.687, 0.826, 0.63], [4.355, 8.392, 3.65], [8.52, 4.196, 5.264], [1.239, 5.566, 8.381], [10.597, 3.063, 3.04]], "O": [[10.803, 7.712, 1.35], [0.191, 4.742, 1.879], [3.139, 6.064, 8.629], [7.779, 6.677, 2.05], [8.055, 10.631, 10.092], [7.331, 5.069, 9.338], [7.075, 9.754, 7.665], [3.839, 9.385, 5.52], [3.028, 1.749, 1.051], [1.483, 7.046, 6.6], [1.444, 3.512, 3.913], [9.457, 2.432, 10.472], [5.436, 9.769, 9.854], [4.558, 1.217, 10.173], [0.261, 2.392, 1.16], [1.066, 6.035, 10.508], [9.218, 4.531, 3.368], [1.22, 4.272, 6.814], [5.285, 2.275, 2.379], [0.723, 9.398, 4.479], [5.282, 0.473, 7.192], [9.726, 9.042, 6.648], [8.115, 7.555, 9.818], [7.003, 1.933, 10.799], [5.495, 6.712, 10.133], [9.535, 7.773, 3.867], [10.528, 0.368, 7.675], [6.157, 4.546, 0.728], [5.141, 5.034, 7.015], [7.16, 0.006, 1.711], [3.524, 1.391, 4.676], [9.647, 5.888, 6.225], [8.877, 1.787, 2.561], [3.229, 2.456, 7.708], [1.277, 3.643, 9.504], [10.29, 10.806, 1.183], [1.39, 0.922, 3.103], [7.1, 5.597, 4.914], [7.259, 6.991, 7.414], [7.983, 1.266, 8.155], [1.973, 8.638, 9.155], [2.909, 9.752, 3.092], [10.712, 6.989, 8.626], [1.589, 9.411, 0.788], [8.192, 3.791, 7.19], [7.65, 0.072, 4.997], [4.904, 7.93, 7.473], [9.253, 5.377, 0.394], [2.82, 7.215, 2.585], [1.558, 0.76, 9.981], [5.484, 10.682, 3.807], [4.176, 6.555, 4.649], [5.892, 3.025, 8.841], [5.362, 8.283, 2.0], [3.725, 3.917, 4.786], [1.21, 1.226, 5.853], [9.938, 4.471, 8.98], [7.04, 2.938, 4.493], [9.968, 2.711, 5.018], [6.171, 8.325, 4.863], [2.007, 10.013, 6.928], [3.376, 4.509, 2.266], [0.722, 6.599, 3.855], [10.497, 9.55, 9.5], [3.928, 3.948, 10.375]], "Sr": [[3.387, 6.211, 0.402], [7.59, 8.886, 2.922], [4.653, 10.411, 1.062], [10.08, 0.151, 5.072], [5.568, 2.743, 6.405], [5.859, 4.72, 3.138], [10.542, 2.683, 7.431]], "Zr": [[3.087, 2.465, 2.959], [2.33, 2.872, 5.917], [0.375, 7.977, 10.45], [2.517, 5.473, 3.821], [9.798, 6.227, 2.418], [6.168, 0.485, 9.041], [5.135, 4.983, 8.944], [7.979, 3.106, 9.172], [1.213, 8.465, 2.696], [2.909, 8.189, 7.343], [6.939, 1.182, 3.393], [8.956, 10.299, 8.286], [1.106, 0.489, 1.114], [8.914, 6.09, 8.201], [10.606, 7.607, 5.571], [1.021, 10.468, 8.585], [6.343, 8.235, 8.955], [5.937, 10.193, 5.788], [10.823, 4.066, 10.956], [2.843, 2.335, 9.622], [7.375, 6.133, 0.183]]}}, "run_times": ["melt and quench on the learned potential PET-MAD-S 1.6 (with VASP's single points, to correct its pressure), 6 runs (99 to 101 atoms): 6,477 to 11,753 s each on 4 vCPUs (AMD EPYC).", "r²SCAN+rVV10 relaxation in VASP, 6 runs (99 to 101 atoms): 323 to 3,566 s each on 16 vCPUs (AMD EPYC, Intel Xeon).", "r²SCAN response to a field in VASP, 4 runs (99 to 101 atoms): 1,169 to 3,032 s each on 16 vCPUs (AMD EPYC, Intel Xeon).", "r²SCAN+rVV10 force constants in VASP, 4 runs (99 to 101 atoms): 620 to 1,246 s each on 16 vCPUs (AMD EPYC, Intel Xeon).", "r²SCAN+rVV10 elastic constants in VASP, 5 runs (99 to 101 atoms): 1,010 to 2,084 s each on 16 vCPUs (AMD EPYC, Intel Xeon).", "HSE06 levels in VASP, 4 runs (99 to 101 atoms): 384 to 724 s each on 16 vCPUs (AMD EPYC).", "r²SCAN optical spectrum in VASP, 4 runs (99 to 101 atoms): 517 to 1,488 s each on 16 vCPUs (AMD EPYC, Intel Xeon).", "r²SCAN+rVV10 elastic constants in VASP, with no result: 1,451 s on 16 vCPUs (Intel Xeon)."]}